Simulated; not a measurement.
{"formula": "YBiSe3", "space_group": "P2_1/m", "property": "point defect", "of": {"defect": "Se vacancy", "site": ["Se", "2e", 0.748, 0.25, -0.0154]}, "method": {"name": "HSE06 supercell at one k-point, with the atoms held where r²SCAN+rVV10 left them after a search in PBEsol, and corrected for its size", "program": "VASP 6.6.1, with our DFT code for the band gap and the permittivities, and pydefect 0.10.1 for the correction", "known_error": "Seven anion vacancies' levels were 0.5 eV from measured ones on average."}, "notes": ["Charges from +2 to −2 were calculated, in a supercell of 50 atoms whose images lie 10.9 Å apart. There, at one mean-value k-point, away from Γ, VASP relaxed 16 defect structures with PBEsol, and then, with r²SCAN+rVV10, the best at each charge that the defect held. A relaxation stops, often at its first step in the second functional, once it is predicted to gain under 4 meV more in the first or 8 meV in the second, and that gain is counted. One that runs out of steps may have up to 50 meV left. The size correction (after Kumagai and Oba) uses a static permittivity of 12 to 38 by axis. Of three sites it is on the one that is lowest at a charge of +2, by 0.72 and 0.83 eV in PBEsol. Its other charges were started only there, and on another site its levels may differ.", "Only the nearest neighbours are listed, so longer bonds may be left out.", "The remaining notes are on the crystal's structure and ground state.", "Without spin–orbit coupling, the gap in r²SCAN+rVV10 of a compound of Pb, Bi or Po can be far wider than the real one, as it is in PbTe and Bi₂Te₃.", "With spin–orbit coupling a gap in r²SCAN+rVV10 is usually too narrow, so it needn't be nearer the real one than the gap without."], "caution": "Some of these results are doubtful; see the notes after them.", "structure": {"cell": {"a": 7.117, "b": 4.118, "c": 10.389, "beta": 100.81}, "sites": [["Y", "2e", 0.235, 0.25, 0.4784], ["Bi", "2e", 0.3505, 0.25, 0.8555], ["Se", "2e", 0.5559, 0.25, 0.3531], ["Se", "2e", 0.748, 0.25, -0.0154], ["Se", "2e", 0.9761, 0.25, 0.6638]], "relaxed_in": "r²SCAN+rVV10", "starting_structure": "a calculated one from the Alexandria database"}, "values": {"host_band_gap_eV": 1.92, "stable_charges": [2, 0, -2], "further_charges_may_be_stable": true, "transition_levels": [{"charges": "+2/0", "above_valence_band_eV": 0.82, "below_conduction_band_eV": 1.1}, {"charges": "0/-2", "above_valence_band_eV": 1.36, "below_conduction_band_eV": 0.56}]}, "ground_state": {"method": "r²SCAN+rVV10", "program": "our DFT code", "energy_above_hull_meV_per_atom": 36, "magnetic_order": "none"}, "notes_on_the_results": {"notes": ["VASP then ran HSE06 on five of the defect's structures and on the perfect cell, with the atoms held. Those are the states that were stable in r²SCAN or might become so, and the hybrid hasn't tested any other charge. The valence-band top is the perfect cell's highest level, moved by r²SCAN's step from its k-point to the true top, and the gap of 1.9 eV is HSE06's by our DFT code. These values leave out spin–orbit coupling, which narrows the ground state's gap by 0.78 eV.", "As the Fermi level rises through the gap, the defect's charge goes from +2 to 0, then −2. (+2/0) lies 0.82 eV above the valence-band top and 1.10 eV below the conduction-band bottom. It takes more than one electron at once (negative U), and there the charge +1 lies 0.18 eV higher. (0/−2) lies 1.36 eV above the valence-band top and 0.56 eV below the conduction-band bottom. It takes more than one electron at once (negative U), and there the charge −1 lies 0.24 eV higher.", "Counting from the valence-band top, the study from r²SCAN+rVV10's energies, in the same gap, has (+2/0) at 0.68 eV; (0/−2) at 1.32 eV.", "At a charge of +2, its 3 nearest Bi (at first 2.82 to 2.89 Å away) move about 0.25 Å outwards. At a charge of 0, its 3 nearest Bi (at first 2.82 to 2.89 Å away) move about 0.15 Å inwards. At a charge of −2, one Bi atom nearby moves 2.0 Å towards the site, and then has 1 Se at 2.74 Å and 2 Bi at 3.01 to 3.13 Å.", "The study in r²SCAN has these doubts, which the hybrid hasn't tested. With the Fermi level at the conduction-band bottom, Bi on Se's site and a distant vacancy of Bi together cost 1.0 eV less, so there this vacancy may turn into such a pair."]}, "run_times": {"this_property": ["Our DFT code, r²SCAN single point, 2 runs (10 atoms): 10 s (36 k-points) and 18 s (144 k-points) on 4 vCPUs (AMD EPYC).", "Our DFT code, r²SCAN single point with band energies (10 atoms, 36 k-points, bands at 89 k-points): 8 s on 16 vCPUs (AMD EPYC).", "Our DFT code, r²SCAN single point with band energies, 2 runs (10 atoms, 36 k-points): 14 s (bands at 19 k-points) and 16 s (bands at 41 k-points) on 4 vCPUs (AMD EPYC).", "Our DFT code, HSE06 single point with band energies (10 atoms, 36 k-points, bands at 5 k-points): 2.4 min on 16 vCPUs (AMD EPYC).", "Our DFT code, r²SCAN single point with band energies (10 atoms, 72 k-points, bands at 4 k-points): 16 s on 4 vCPUs (AMD EPYC).", "Our DFT code, r²SCAN DFPT Γ-point phonons, permittivity and Born charges with their ground state (10 atoms, 48 k-points, further k-points of its own for the field's response): 1.7 min on 16 vCPUs (AMD EPYC).", "pydefect, finite-size charge corrections, 20 runs: 2 to 4 s each on 4 vCPUs, summing to 49 s.", "Its runs, timed or not, include those on the perfect crystal, and the semilocal search for the defect's structures."]}}